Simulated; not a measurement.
{"formula": "RhAuBi2", "space_group": "P-3m1", "property": "electric field gradients and quadrupole couplings", "method": {"name": "r²SCAN", "program": "dft", "known_error": "These runs use's own PAW data, which differ from the ground state's."}, "notes": ["Spin–orbit coupling is left out, which can move the gradients at and beside Au and Bi. In our tests it moved some heavy elements' by next to nothing, and Bi's in Bi₂Se₃ by over half."], "caution": "Some of these results are doubtful; see the notes after them.", "structure": {"cell": {"a": 4.4, "c": 5.595}, "sites": [["Rh", "1a", 0, 0, 0], ["Au", "1b", 0, 0, 0.5], ["Bi", "2d", "1/3", "2/3", 0.2161]], "relaxed_in": "r²SCAN", "starting_structure": "a calculated one from the Open Quantum Materials Database"}, "values": {"sites": {"Rh": {"Vzz_1e21_V_per_m2": -0.79, "asymmetry": 0.0}, "Au": {"Vzz_1e21_V_per_m2": -22.3, "asymmetry": 0.0, "isotope": "197Au", "quadrupole_coupling_size_MHz": 294, "highest_NQR_line_MHz": 147}, "Bi": {"Vzz_1e21_V_per_m2": 11.6, "asymmetry": 0.0, "Vzz_axis": "along c", "isotope": "209Bi", "quadrupole_coupling_size_MHz": 119, "highest_NQR_line_MHz": 19.8}}}, "ground_state": {"method": "r²SCAN", "program": "dft", "energy_above_hull_meV_per_atom": 54, "magnetic_order": "none"}, "notes_on_the_results": {"notes": ["The gradients are for atoms at rest. Vzz is the tensor's principal value of largest size. A coupling is the size of eQVzz/h, for the isotope's tabulated quadrupole moment Q (Stone, IAEA, INDC(NDS)-0833, 2021, and for Bi arXiv:2503.19488).", "By Löwdin's projections in the DFT code, Bi's p orbital along the axis of Vzz holds 1.03 electrons, and the two across it 1.07 each on average. These counts move charge from anions to cations, so they compare only between sites with like neighbours, and to about 0.03 electron. In our tests an imbalance of under 0.2 electron followed the gradient poorly.", "The gradient at Au is less sure than the known error says. Those of linear gold(I) were 11 to 38% too small, and those of square-planar gold(III) up to 1.9 mm/s off, most of all where the measured one is near zero.", "At Rh and Au, a coarser mesh of k-points may change the gradient by up to a quarter, or by 0.04 × 10²¹ V/m² where it is small."]}, "run_times": {"this_property": ["r²SCAN single point with electric field gradients (4 atoms, 12,348 k-points): 3.2 min on 4 vCPUs (Intel Xeon).", "r²SCAN single point with electric field gradients on a coarser k-mesh as a check (4 atoms, 4,500 k-points): 70 s on 4 vCPUs (Intel Xeon).", "r²SCAN single point (4 atoms, 2,304 k-points): 20 s on 4 vCPUs (AMD EPYC).", "Together these used 19 vCPU-minutes."]}}